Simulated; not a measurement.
{"about": "The threshold displacement energy is the least kinetic energy that one atom of a crystal has to be given for a defect to be left behind. It decides which ions and electrons damage the crystal in plasma etching, ion implantation and electron microscopy, and it depends strongly on the direction of the kick.", "case": "Ga, bonded to 4 As, in InGaAs2 (CuAu-ordered zinc blende structure), kicked in one direction (random direction 2, along [0.33 −1 −0.5], 25° from pointing at a bonded neighbour)", "series": ["Displacing Ga, bonded to 4 As, in InGaAs2 (CuAu-ordered zinc blende structure), as the kick's direction (indexed in pseudo-cubic axes) changes", "Displacing an atom X, bonded to 4 Z, in crystals AXZ2 of the CuAu-ordered zinc blende structure, with the kick's direction fixed (random direction 2, along [0.33 −1 −0.5], 25° from pointing at a bonded neighbour), as the crystal changes"], "method": "Born–Oppenheimer molecular dynamics in r²SCAN, in VASP (plane waves to 300 eV, the PAW files In_d_GW, Ga, As, one mean-value k-point, no spin, and Gaussian smearing of 0.1 eV), in a cell of 144 atoms at the lattice constants of r²SCAN. One atom of the relaxed crystal is given the kick, and our own velocity Verlet integrator moves the atoms on VASP's forces. Friction on the half of the atoms that lie farthest from the kick stands in for the rest of the crystal. A trajectory ends once every atom is back on a site of its own element, though not necessarily its first one, or once the damage has stopped changing. What is left is then relaxed, and counts as damage if an atom is still out of place and the cell lies over 0.5 eV above the perfect one. The kick is raised in strides of 20%, or more while no atom gets far, and the first stride that leaves damage is halved. Where an atom first went over 1.8 bonds and came back, at under two thirds of the threshold, the kicks 9.5% on either side are tried too. This ordered crystal stands in for the alloy in chips, which is random.", "limits": "The nuclei are classical and start at rest, with no thermal or zero-point motion, which would blur the threshold. The electrons stay in their lowest state without spin, so excited states and doping play no part. The cell as a whole is neutral, though a vacancy and an interstitial in it can take opposite charges. Damage counts as lasting if it's still there at the end, however small the barrier to its healing, so much of it may not survive at room temperature. A stronger kick doesn't always leave more damage, and a narrow window of damage can be missed between the kicks that were tried, or below them.", "tests_of_the_method": "The cell's size, the friction and the rules for ending a trajectory were tested without DFT, on 180 thresholds in eight classical models of Si, diamond, SiC, GaN, CdTe, quartz and MgO, against longer runs in cells of about 4,000 atoms with no friction, and with the damage relaxed in both. Of the thresholds for any damage, 60% were the same and 86% within 20%, but 8% differed by over a factor of 1.5, and those for a vacancy and an interstitial did about as well. In the same models a search in steps of 9.5% found a lower window of damage in a tenth of the cases, a median 30% lower. The PAW files' errors at short range are from two free atoms' energy in r²SCAN, in VASP at 400 eV, less that with all electrons, in PySCF. Of 24 relaxed vacancy–interstitial pairs that were drawn at random (in Al2O3, AlN, GaAs, Ge, MgO, Si3N4, SiC, SiGe, SiO2), and run for 0.5 ps at about 250 K, 24 lasted. ", "lab_check": "In tetrahedral semiconductors this method passed its check against measurements. It sets r²SCAN's least threshold for a vacancy and an interstitial, over 10 to 16 directions, against one study's least threshold for each atom, as measured by irradiation with electrons: Si in Si, 10.4 against 12.9 eV (−19%, Loferski and Rappaport, Phys. Rev. 111, 432 (1958)); Ge in Ge, 9.52 against 14.5 eV (−34%, Loferski and Rappaport, Phys. Rev. 111, 432 (1958)); C in diamond, 31.1 against 35 eV (−11%, Phys. Rev. B 14, 3690 (1976)); C in SiC (3C), 18 against 21 eV (−14%, Limoge, C. R. Physique 9, 370 (2008)); As in GaAs, 10.4 against 10 eV (+4%, Barry et al., IEEE Trans. Nucl. Sci. 37, 1726 (1990)); P in InP, 10.4 against 8 eV (+30%, Massarani and Bourgoin, Phys. Rev. B 34, 2470 (1986)); Ga in GaN, 23.7 against 19 eV (+25%, IEEE Trans. Nucl. Sci. (2002)). The median error is 19%, against a pass mark of 25%. Of the 13 pairs whose measured values differ by a factor of 1.5 or more, 11 are in the right order, against a mark of 80%, and the error in their log ratios is 32% of those ratios' size, against a mark of 50%. Our rule for an empty site was changed after InP's first results had been seen. That is 7 of the 14 atoms that were planned, and the rest were left out for their cost and their little use in chips. Indium in InP wasn't among them, as its two measurements disagree (3 to 4 eV, and 6.7), but our 10.4 eV is at least 55% over both, and with 6.7 the pairs' order would just miss its mark. Our damage may be among any element and has to last only a picosecond or less, whereas a measurement is put down to one element, and sees only defects that last far longer.", "crystal_in_r²SCAN": {"name": "InGaAs2 (CuAu-ordered zinc blende structure)", "axes_in_which_directions_are_indexed_Å": {"a": [4.153, 4.153, 0.0], "b": [-4.153, 4.153, 0.0], "c": [0.0, 0.0, 5.921]}, "volume_per_atom_Å³": 25.53, "masses_Da": {"In": 114.82, "Ga": 69.72, "As": 74.92}, "shortest_distance_between_the_supercell's_images_Å": 17.2, "the_struck_atom's_bonds_Å": {"As": [2.48, 2.48, 2.48, 2.48]}, "the_struck_atom's_Bader_charge": 0.68, "mean_Bader_charges": {"In": 0.78, "Ga": 0.68, "As": -0.73}}, "direction": {"name": "random direction 2, along [0.33 −1 −0.5], 25° from pointing at a bonded neighbour", "unit_vector": [0.806, -0.407, -0.43], "atoms_near_its_line": [{"element": "As", "ahead_Å": 0.26, "aside_Å": 2.47}, {"element": "As", "ahead_Å": 2.26, "aside_Å": 1.03}, {"element": "Ga", "ahead_Å": 3.35, "aside_Å": 2.46}, {"element": "In", "ahead_Å": 3.79, "aside_Å": 1.74}]}, "threshold_displacement_energy_in_r²SCAN": {"for_any_lasting_damage": {"eV": 11.4, "between_eV": [10.9, 11.9]}, "for_a_vacancy_and_an_interstitial": {"eV": 23.7, "between_eV": [22.6, 24.8]}, "about": "Each is the middle of the two kicks that it lies between. The second needs an empty site: one that is left over when as many sites as possible are each given an atom of their own, within 0.8 of their shortest bond, or 0.65 for an atom of another element that has a nearer site. The second is usually sought up to three times the first, or 153 eV. The first also counts switched bonds and swapped atoms, if they cost over 0.5 eV. Either counts damage among any of the crystal's elements, and not only the struck one."}, "kicks_tried_in_r²SCAN": [{"kick_eV": 6.91, "outcome": "no damage: the crystal healed", "farthest_move_of_the_struck_atom_Å": 1.54, "most_kinetic_energy_of_another_atom_eV": 3.0, "fs": 316, "steps": 59, "drift_in_energy_as_percent_of_the_kick": 0.4}, {"kick_eV": 8.29, "outcome": "no damage: the crystal healed", "farthest_move_of_the_struck_atom_Å": 2.0, "most_kinetic_energy_of_another_atom_eV": 3.7, "fs": 567, "steps": 99, "drift_in_energy_as_percent_of_the_kick": -0.5}, {"kick_eV": 9.95, "outcome": "no damage: the crystal healed", "farthest_move_of_the_struck_atom_Å": 2.46, "most_kinetic_energy_of_another_atom_eV": 4.4, "fs": 410, "steps": 80, "drift_in_energy_as_percent_of_the_kick": 0.1}, {"kick_eV": 10.9, "outcome": "no damage: the crystal healed", "farthest_move_of_the_struck_atom_Å": 2.65, "most_kinetic_energy_of_another_atom_eV": 4.8, "fs": 707, "steps": 115, "drift_in_energy_as_percent_of_the_kick": -1.5}, {"kick_eV": 11.9, "outcome": "damage with no empty site (atoms between sites or sharing one: 1 As and 1 Ga)", "farthest_move_of_the_struck_atom_Å": 2.8, "most_kinetic_energy_of_another_atom_eV": 5.2, "stored_energy_eV": 3.52, "fs": 1112, "steps": 171, "drift_in_energy_as_percent_of_the_kick": -1.2}, {"kick_eV": 14.3, "outcome": "no damage: the crystal healed", "farthest_move_of_the_struck_atom_Å": 3.04, "most_kinetic_energy_of_another_atom_eV": 6.2, "fs": 727, "steps": 124, "drift_in_energy_as_percent_of_the_kick": -1.0}, {"kick_eV": 17.2, "outcome": "no damage: the crystal healed", "farthest_move_of_the_struck_atom_Å": 3.26, "most_kinetic_energy_of_another_atom_eV": 7.4, "fs": 559, "steps": 107, "drift_in_energy_as_percent_of_the_kick": -0.4}, {"kick_eV": 20.6, "outcome": "no damage: the crystal healed", "farthest_move_of_the_struck_atom_Å": 3.54, "most_kinetic_energy_of_another_atom_eV": 8.6, "fs": 603, "steps": 113, "drift_in_energy_as_percent_of_the_kick": 0.1}, {"kick_eV": 22.6, "outcome": "damage with no empty site (atoms between sites or sharing one: 2 As; atoms on another element's site: 1 In)", "farthest_move_of_the_struck_atom_Å": 3.71, "most_kinetic_energy_of_another_atom_eV": 9.3, "stored_energy_eV": 4.5, "fs": 1648, "steps": 252, "drift_in_energy_as_percent_of_the_kick": 0.2}, {"kick_eV": 24.8, "outcome": "damage (empty sites: 1 As; atoms between sites or sharing one: 1 Ga; atoms on another element's site: 1 As and 1 In)", "farthest_move_of_the_struck_atom_Å": 4.95, "most_kinetic_energy_of_another_atom_eV": 10.1, "stored_energy_eV": 5.75, "fs": 2027, "steps": 305, "drift_in_energy_as_percent_of_the_kick": -0.8}], "course_of_the_weakest_damaging_kick_in_r²SCAN": {"kick_eV": 11.9, "columns": ["fs", "the struck atom's distance from its site, Å", "its kinetic energy, eV", "the cell's potential energy, eV"], "rows": [[6.96, 0.4, 11.04, 0.84], [8.99, 0.51, 10.37, 1.49], [13.29, 0.73, 8.26, 3.38], [18.23, 0.94, 5.43, 5.23], [27.94, 1.22, 3.45, 3.59], [40.45, 1.5, 2.87, 3.71], [57.13, 1.86, 1.87, 5.31], [90.4, 2.53, 0.98, 7.88], [131.74, 2.8, 0.12, 9.31], [199.24, 2.61, 0.08, 9.6], [290.06, 2.58, 0.1, 6.11], [436.63, 2.53, 0.07, 7.09], [654.13, 1.58, 0.2, 6.56], [976.63, 2.07, 0.14, 5.47]], "highest_potential_energy": {"eV": 9.71, "as_percent_of_the_kick": 82, "fs": 191.7, "the_struck_atom's_distance_from_its_site_Å": 2.62}, "most_kinetic_energy_of_another_atom": {"element": "As", "eV": 5.22, "fs": 34.3}, "closest_approaches_Å": {"As–As": 2.29, "As–Ga": 1.8, "As–In": 2.37, "Ga–Ga": 2.33, "Ga–In": 2.53, "In–In": 3.48}, "error_of_the_PAW_files_for_two_free_atoms_that_close_as_percent_of_the_kick": {"As–Ga": 0.5}}, "what_it_leaves_in_r²SCAN": {"kick_eV": 11.9, "the_struck_atom_ends": "between sites, 1.9 Å from its start", "empty_sites": [], "atoms_out_of_place": 2, "those_atoms": [{"atom": "another As (number 22)", "moved_Å": 2.35, "nearest_site": "Ga", "from_that_site_Å": 1.32, "neighbours_Å": [["Ga", 2.38], ["As", 2.46], ["As", 2.48], ["In", 3.04]]}, {"atom": "the struck Ga (number 1)", "moved_Å": 1.86, "nearest_site": "As", "from_that_site_Å": 1.17, "neighbours_Å": [["As", 2.38], ["Ga", 2.49], ["As", 2.62], ["In", 2.64]]}], "atoms_that_took_a_like_atom's_site": 0, "stored_energy_eV": 3.52, "stored_as_percent_of_the_kick": 30}, "what_the_weakest_kick_that_empties_a_site_leaves_in_r²SCAN": {"kick_eV": 24.8, "the_struck_atom_ends": "between sites, 4.8 Å from its start", "empty_sites": [{"element": "As", "from_the_struck_atom's_site_Å": 2.48}], "atoms_out_of_place": 3, "those_atoms": [{"atom": "the struck Ga (number 1)", "moved_Å": 4.78, "nearest_site": "Ga", "from_that_site_Å": 2.51, "from_the_nearest_empty_site_or_its_periodic_image_Å": 4.92, "neighbours_Å": [["Ga", 2.68], ["Ga", 2.7], ["In", 2.77], ["In", 2.79], ["As", 2.79], ["As", 2.8], ["As", 2.91]]}, {"atom": "another In (number 28)", "moved_Å": 3.68, "nearest_site": "Ga", "from_that_site_Å": 0.82, "from_the_nearest_empty_site_or_its_periodic_image_Å": 1.72, "neighbours_Å": [["As", 2.73], ["As", 2.8], ["As", 2.82], ["In", 2.92], ["Ga", 3.16]]}, {"atom": "another As (number 139)", "moved_Å": 2.62, "nearest_site": "In", "from_that_site_Å": 0.17, "from_the_nearest_empty_site_or_its_periodic_image_Å": 2.47, "neighbours_Å": [["As", 2.5], ["As", 2.52], ["As", 2.54]]}], "atoms_that_took_a_like_atom's_site": 1, "stored_energy_eV": 5.75, "stored_as_percent_of_the_kick": 23}, "energies_by_method": {"about": "Single points in VASP, without spin, on the r²SCAN structures from the kick of 11.9 eV, each less the perfect cell's energy in the same method. They show how far the methods agree on the energies behind the threshold, and aren't thresholds themselves.", "potential_energy_of_its_highest_frame": {"r²SCAN": {"eV": 9.71}, "PBEsol": {"eV": 8.48, "percent_over_r²SCAN": -12.6}, "RPBE": {"eV": 8.66, "percent_over_r²SCAN": -10.8}, "HSE06": {"eV": 9.99, "percent_over_r²SCAN": 2.9}, "with_other_settings": {"r²SCAN on four k-points": {"eV": 9.66, "percent_over_r²SCAN": -0.5}, "r²SCAN at 500 eV, with the PAW files In_d_GW, Ga_d_GW, As_GW": {"eV": 9.7, "percent_over_r²SCAN": -0.1}}, "the_methods_agree_on_its_sign": true}, "energy_stored_in_the_relaxed_damage": {"r²SCAN": {"eV": 3.52}, "PBEsol": {"eV": 3.07, "percent_over_r²SCAN": -13.0}, "RPBE": {"eV": 3.15, "percent_over_r²SCAN": -10.6}, "HSE06": {"eV": 3.6, "percent_over_r²SCAN": 2.1}, "with_other_settings": {"r²SCAN on four k-points": {"eV": 3.48, "percent_over_r²SCAN": -1.4}, "r²SCAN at 500 eV, with the PAW files In_d_GW, Ga_d_GW, As_GW": {"eV": 3.52, "percent_over_r²SCAN": -0.1}}, "the_methods_agree_on_its_sign": true}, "spin": "In r²SCAN, a start from parallel moments on the atoms around the damage finds no lower state with spin."}, "projectiles_from_r²SCAN's_threshold_for_any_damage": {"about": "The least energy with which each could hand a free atom of this element 11.4 eV, in one head-on collision. These aren't a real ion's thresholds: it loses energy on its way in and pushes on several atoms at once, but in a compound can hand on more by way of another element's atom.", "ions_eV": {"H": 203.0, "He": 55.5, "B": 24.5, "F": 16.9, "Ar": 12.3, "As": 11.4, "Xe": 12.6}, "electron_keV": 284.0}, "structures": {"about": "Lengths are in Å, positions are Cartesian, and atoms are counted from 0.", "primitive_cell": {"symbols": ["In", "Ga", "As", "As"], "cell": [[4.1531, 0.0, 0.0], [0.0, 4.1531, 0.0], [0.0, 0.0, 5.9211]], "positions": [[0.0, 0.0, 0.0], [2.0765, 2.0765, 2.9606], [0.0, 2.0765, 1.5979], [2.0765, 0.0, 4.3232]]}, "struck_atom_of_the_primitive_cell": 1, "supercell_in_primitive_vectors": [[3, 0, 2], [0, 3, 2], [-3, 0, 2]], "struck_atom_of_the_supercell": {"number": 1, "starts_at": [-6.23, 2.077, 14.803]}, "supercell_after_the_kick_of_11.9_eV": {"symbols": ["In", "Ga", "As", "As", "In", "Ga", "As", "As", "In", "Ga", "As", "As", "In", "Ga", "As", "As", "In", "Ga", "As", "As", "In", "Ga", "As", "As", "In", "Ga", "As", "As", "In", "Ga", "As", "As", "In", "Ga", "As", "As", "In", "Ga", "As", "As", "In", "Ga", "As", "As", "In", "Ga", "As", "As", "In", "Ga", "As", "As", "In", "Ga", "As", "As", "In", "Ga", "As", "As", "In", "Ga", "As", "As", "In", "Ga", "As", "As", "In", "Ga", "As", "As", "In", "Ga", "As", "As", "In", "Ga", "As", "As", "In", "Ga", "As", "As", "In", "Ga", "As", "As", "In", "Ga", "As", "As", "In", "Ga", "As", "As", "In", "Ga", "As", "As", "In", "Ga", "As", "As", "In", "Ga", "As", "As", "In", "Ga", "As", "As", "In", "Ga", "As", "As", "In", "Ga", "As", "As", "In", "Ga", "As", "As", "In", "Ga", "As", "As", "In", "Ga", "As", "As", "In", "Ga", "As", "As", "In", "Ga", "As", "As", "In", "Ga", "As", "As"], "cell": [[12.4592, 0.0, 11.8422], [0.0, 12.4592, 11.8422], [-12.4592, 0.0, 11.8422]], "positions": [[-8.22, -0.01, 11.86], [-4.57, 1.4, 14.29], [-8.36, 2.18, 13.37], [-5.96, -0.04, 15.99], [-8.44, 4.25, 11.76], [-6.26, 6.44, 14.83], [-8.33, 6.28, 13.43], [-6.28, 4.37, 16.15], [-8.37, 4.16, 17.77], [-6.24, 6.22, 20.73], [-8.33, 6.23, 19.37], [-6.25, 4.14, 22.08], [-8.34, 8.32, 17.78], [-6.22, 10.36, 20.71], [-8.31, 10.39, 19.38], [-6.21, 8.29, 22.09], [-4.12, 0.0, 5.92], [-2.11, 2.04, 8.94], [-4.15, 2.07, 7.53], [-2.16, 0.0, 10.34], [-4.25, 0.15, 11.99], [-2.24, 1.98, 14.94], [-6.17, 3.14, 14.02], [-1.96, -0.11, 16.27], [-4.08, -0.13, 17.79], [-2.09, 2.07, 20.69], [-4.16, 2.03, 19.31], [-2.07, 0.0, 22.08], [-4.41, 4.32, 11.84], [-2.03, 6.22, 14.83], [-4.15, 6.31, 13.51], [-2.05, 4.15, 16.18], [-4.14, 4.12, 17.72], [-2.09, 6.22, 20.69], [-4.19, 6.2, 19.33], [-2.11, 4.15, 22.05], [-4.15, 8.34, 11.83], [-2.06, 10.39, 14.8], [-4.15, 10.4, 13.44], [-2.08, 8.32, 16.16], [-4.15, 8.31, 17.77], [-2.09, 10.41, 20.76], [-4.14, 10.38, 19.36], [-2.07, 8.29, 22.05], [-4.12, 8.26, 23.67], [-2.05, 10.34, 26.65], [-4.08, 10.33, 25.23], [-2.06, 8.28, 28.02], [0.0, 0.0, 0.0], [2.05, 2.12, 3.0], [0.0, 2.09, 1.58], [2.14, 0.02, 4.31], [0.05, 0.02, 5.92], [2.08, 2.07, 8.86], [-0.03, 2.08, 7.55], [2.07, 0.01, 10.24], [-0.02, 0.01, 11.85], [2.02, 2.07, 14.81], [-0.12, 2.03, 13.52], [2.1, -0.01, 16.17], [0.09, -0.06, 17.83], [2.07, 2.07, 20.73], [0.01, 2.06, 19.36], [2.11, 0.02, 22.14], [-0.04, 4.15, 5.95], [2.06, 6.21, 8.92], [-0.04, 6.2, 7.58], [2.03, 4.13, 10.26], [-0.04, 4.09, 11.9], [2.09, 6.23, 14.81], [0.02, 6.21, 13.45], [2.07, 4.15, 16.16], [0.01, 4.15, 17.78], [2.05, 6.29, 20.68], [-0.01, 6.26, 19.33], [1.98, 4.2, 22.01], [-0.05, 4.17, 23.66], [2.06, 6.27, 26.63], [-0.01, 6.24, 25.26], [2.03, 4.2, 28.02], [0.02, 8.29, 11.87], [2.12, 10.4, 14.78], [0.02, 10.39, 13.44], [2.08, 8.33, 16.15], [0.0, 8.34, 17.75], [2.11, 10.44, 20.67], [0.0, 10.41, 19.37], [2.09, 8.36, 22.04], [0.01, 8.32, 23.65], [2.08, 10.38, 26.65], [0.02, 10.37, 25.27], [2.05, 8.31, 28.03], [-0.01, 8.28, 29.65], [2.11, 10.38, 32.63], [0.04, 10.34, 31.28], [2.11, 8.29, 33.97], [4.35, 0.07, 5.75], [6.24, 2.08, 8.85], [4.17, 2.06, 7.47], [6.22, 0.01, 10.23], [4.15, 0.02, 11.84], [6.22, 2.09, 14.8], [4.12, 2.08, 13.45], [6.25, 0.04, 16.18], [4.17, 0.0, 17.76], [6.21, 2.03, 20.7], [4.14, 2.08, 19.35], [6.27, -0.02, 22.06], [4.13, 4.15, 11.84], [6.24, 6.19, 14.8], [4.17, 6.22, 13.44], [6.23, 4.14, 16.17], [4.15, 4.16, 17.75], [6.2, 6.26, 20.68], [4.13, 6.26, 19.32], [6.1, 4.16, 22.0], [4.19, 8.32, 11.87], [6.36, 10.28, 14.82], [4.23, 10.39, 13.47], [6.25, 8.23, 16.18], [4.16, 8.34, 17.74], [6.23, 10.38, 20.72], [4.21, 10.46, 19.28], [6.22, 8.31, 22.08], [4.14, 8.35, 23.67], [6.23, 10.46, 26.64], [4.15, 10.41, 25.28], [6.21, 8.45, 28.05], [8.3, 0.0, 11.83], [10.38, 2.07, 14.8], [8.3, 2.07, 13.44], [10.42, 0.0, 16.16], [8.29, 4.13, 11.83], [10.38, 6.22, 14.8], [8.31, 6.2, 13.43], [10.38, 4.15, 16.17], [8.3, 4.14, 17.77], [10.34, 6.18, 20.8], [8.31, 6.2, 19.38], [10.27, 4.09, 22.21], [8.33, 8.28, 17.78], [10.41, 10.36, 20.76], [8.34, 10.32, 19.42], [10.4, 8.28, 22.12]]}}, "notes_on_the_results": {"doubts": ["The damage at 11.9 eV lies in a narrow window, since the next stronger kick that was tried, 14.3 eV, left none."]}, "run_times": ["r²SCAN relaxation of the crystal's own cell in VASP (4 atoms): 435 s on 16 vCPUs (Intel Xeon).", "r²SCAN relaxation in VASP (144 atoms): 983 s on 32 vCPUs (AMD EPYC).", "a leg of a r²SCAN trajectory in VASP, 41 runs (144 atoms): 846 to 3,820 s each on 32 vCPUs (AMD EPYC, Intel Xeon).", "r²SCAN relaxation after a trajectory, in VASP, 3 runs (144 atoms): 1,192 to 1,575 s each on 32 vCPUs (AMD EPYC).", "single points in VASP (r²SCAN, PBEsol, RPBE), 3 runs (144 atoms): 371 to 611 s each on 32 vCPUs (AMD EPYC).", "single point in VASP (r²SCAN), 7 runs (144 atoms): 644 to 2,194 s each on 32 vCPUs (AMD EPYC, Intel Xeon).", "single points in VASP (r²SCAN, HSE06), 3 runs (144 atoms): 6,889 to 8,226 s each on 32 vCPUs (AMD EPYC).", "r²SCAN single point in VASP, with Bader's charges by critic2 (144 atoms): 457 s on 32 vCPUs (Intel Xeon)."]}